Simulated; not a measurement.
{"series": "On InF₃(01-12), one In atom takes one Cl after another", "what_changes": "their number", "about": "These values are gathered from the members' own records, and the series may have further members that aren't given here. A pair of members is compared in the methods that have both. The methods disagree on it if two put it in opposite orders, each by more than any stated margin, and it's otherwise too close to tell if one is within that margin. Signs are counted likewise. A percentage is null where the mean size is within the margin. Agreement between methods doesn't show that they're right.", "quantities": [{"quantity": "the energy to take up the last ligand from its acid, in eV", "methods_and_checks": ["A model of a step in thermal atomic layer etching. Materials and reagents are varied systematically, so this pair needn't be a known or workable etch. Each value is the energy of its equation's right side less the left, so a large positive one is a very unfavourable step. What isn't in square brackets is a gas. Each gas is the one written molecule, though some would condense or form dimers, as those of Al and Ga do strongly. Plane-wave PAW DFT, with no zero-point terms. Learned potentials proposed the structures, r²SCAN+rVV10 converged them, and any other method is a single point on those. RPBE has no dispersion term, so can put a state that dispersion binds, as it does a large adsorbed molecule, far too high. This sort missed our check against the temperatures at which chlorosilanes and TiCl₄ begin to etch fluoride powders, which tests only an order. Over 17 cases, the energy of an atom's whole removal from one flat face in r²SCAN+rVV10 put 28 of 38 like pairs (74%) in the measured order, where the mark was 75% and chance gives 50%. Those cases rest on seven slabs, and no other ligand or sort of surface was tested. With two or more ligands on the atom, one search alone can miss a far lower form. "], "members": [{"member": "1", "note": "[surface] + HCl → [In with 1 Cl] + HF.", "r²SCAN+rVV10": -0.31, "HSE06-D3(BJ)": -0.44, "rev-vdW-DF2": -0.35, "RPBE": -0.21, "ωB97M-V": -0.33}, {"member": "2", "note": "[In with 1 Cl] + HCl → [In with 2 Cl] + HF. By a learned potential, the surface with 2 Cl on its In atom and 2 F fewer is metastable by about 0.3 eV.", "r²SCAN+rVV10": 0.02, "HSE06-D3(BJ)": -0.09, "rev-vdW-DF2": -0.04, "RPBE": 0.18, "ωB97M-V": 0.0}, {"member": "3", "note": "[In with 2 Cl] + HCl → [In with 3 Cl] + HF. With 3 Cl, 1 Cl lies under the surface, and no way there was calculated. So that state's energy isn't that of binding on top. By a learned potential, the surface with 3 Cl on its In atom and 3 F fewer is metastable by about 0.4 eV.", "r²SCAN+rVV10": 0.1, "HSE06-D3(BJ)": -0.03, "rev-vdW-DF2": 0.05, "RPBE": 0.27, "ωB97M-V": 0.05}], "agreement": {"margin": 0.03, "all methods but RPBE": {"on_each_member's_sign": {"agree": 1, "disagree": 0, "too_close_to_tell": 2}, "on_each_pair's_order": {"agree": 3, "disagree": 0}}, "all methods": {"on_each_member's_sign": {"agree": 1, "disagree": 1, "too_close_to_tell": 1}, "on_each_pair's_order": {"agree": 3, "disagree": 0}}, "HSE06-D3(BJ) against r²SCAN+rVV10": {"on_each_member's_sign": {"agree": 1, "disagree": 0, "too_close_to_tell": 2}, "on_each_pair's_order": {"agree": 3, "disagree": 0}, "mean_difference": -0.123, "mean_absolute_difference_as_percent_of_the_mean_size": 86.0, "mean_absolute_difference_in_changes_between_members_as_percent_of_their_mean_size": 4.9}, "rev-vdW-DF2 against r²SCAN+rVV10": {"on_each_member's_sign": {"agree": 2, "disagree": 0, "too_close_to_tell": 1}, "on_each_pair's_order": {"agree": 3, "disagree": 0}, "mean_difference": -0.05, "mean_absolute_difference_as_percent_of_the_mean_size": 34.9, "mean_absolute_difference_in_changes_between_members_as_percent_of_their_mean_size": 4.9}, "ωB97M-V against r²SCAN+rVV10": {"on_each_member's_sign": {"agree": 2, "disagree": 0, "too_close_to_tell": 1}, "on_each_pair's_order": {"agree": 3, "disagree": 0}, "mean_difference": -0.03, "mean_absolute_difference_as_percent_of_the_mean_size": 20.9, "mean_absolute_difference_in_changes_between_members_as_percent_of_their_mean_size": 7.3}, "RPBE against r²SCAN+rVV10": {"on_each_member's_sign": {"agree": 2, "disagree": 0, "too_close_to_tell": 1}, "on_each_pair's_order": {"agree": 3, "disagree": 0}, "mean_difference": 0.143, "mean_absolute_difference_as_percent_of_the_mean_size": 100.0, "mean_absolute_difference_in_changes_between_members_as_percent_of_their_mean_size": 17.1}}}, {"quantity": "the energy for the atom to leave with its ligands, in eV", "methods_and_checks": ["A model of a step in thermal atomic layer etching. Materials and reagents are varied systematically, so this pair needn't be a known or workable etch. Each value is the energy of its equation's right side less the left, so a large positive one is a very unfavourable step. What isn't in square brackets is a gas. Each gas is the one written molecule, though some would condense or form dimers, as those of Al and Ga do strongly. Plane-wave PAW DFT, with no zero-point terms. Learned potentials proposed the structures, r²SCAN+rVV10 converged them, and any other method is a single point on those. RPBE has no dispersion term, so can put a state that dispersion binds, as it does a large adsorbed molecule, far too high. This sort missed our check against the temperatures at which chlorosilanes and TiCl₄ begin to etch fluoride powders, which tests only an order. Over 17 cases, the energy of an atom's whole removal from one flat face in r²SCAN+rVV10 put 28 of 38 like pairs (74%) in the measured order, where the mark was 75% and chance gives 50%. Those cases rest on seven slabs, and no other ligand or sort of surface was tested. With two or more ligands on the atom, one search alone can miss a far lower form. "], "members": [{"member": "1", "note": "[In with 1 Cl] → [vacancy] + InF₂Cl.", "r²SCAN+rVV10": 4.52, "HSE06-D3(BJ)": 4.13, "rev-vdW-DF2": 3.57, "RPBE": 2.11, "ωB97M-V": 4.34}, {"member": "2", "note": "[In with 2 Cl] → [vacancy] + InFCl₂. By a learned potential, the surface with 2 Cl on its In atom and 2 F fewer is metastable by about 0.3 eV.", "r²SCAN+rVV10": 3.89, "HSE06-D3(BJ)": 3.52, "rev-vdW-DF2": 3.02, "RPBE": 1.37, "ωB97M-V": 3.7}, {"member": "3", "note": "[In with 3 Cl] → [vacancy] + InCl₃. With 3 Cl, 1 Cl lies under the surface, and no way there was calculated. So that state's energy isn't that of binding on top. By a learned potential, the surface with 3 Cl on its In atom and 3 F fewer is metastable by about 0.4 eV.", "r²SCAN+rVV10": 3.2, "HSE06-D3(BJ)": 2.87, "rev-vdW-DF2": 2.42, "RPBE": 0.58, "ωB97M-V": 3.04}], "agreement": {"margin": 0.03, "all methods but RPBE": {"on_each_member's_sign": {"agree": 3, "disagree": 0}, "on_each_pair's_order": {"agree": 3, "disagree": 0}}, "all methods": {"on_each_member's_sign": {"agree": 3, "disagree": 0}, "on_each_pair's_order": {"agree": 3, "disagree": 0}}, "HSE06-D3(BJ) against r²SCAN+rVV10": {"on_each_member's_sign": {"agree": 3, "disagree": 0}, "on_each_pair's_order": {"agree": 3, "disagree": 0}, "mean_difference": -0.363, "mean_absolute_difference_as_percent_of_the_mean_size": 9.4, "mean_absolute_difference_in_changes_between_members_as_percent_of_their_mean_size": 4.5}, "rev-vdW-DF2 against r²SCAN+rVV10": {"on_each_member's_sign": {"agree": 3, "disagree": 0}, "on_each_pair's_order": {"agree": 3, "disagree": 0}, "mean_difference": -0.867, "mean_absolute_difference_as_percent_of_the_mean_size": 22.4, "mean_absolute_difference_in_changes_between_members_as_percent_of_their_mean_size": 12.9}, "ωB97M-V against r²SCAN+rVV10": {"on_each_member's_sign": {"agree": 3, "disagree": 0}, "on_each_pair's_order": {"agree": 3, "disagree": 0}, "mean_difference": -0.177, "mean_absolute_difference_as_percent_of_the_mean_size": 4.6, "mean_absolute_difference_in_changes_between_members_as_percent_of_their_mean_size": 2.3}, "RPBE against r²SCAN+rVV10": {"on_each_member's_sign": {"agree": 3, "disagree": 0}, "on_each_pair's_order": {"agree": 3, "disagree": 0}, "mean_difference": -2.52, "mean_absolute_difference_as_percent_of_the_mean_size": 65.0, "mean_absolute_difference_in_changes_between_members_as_percent_of_their_mean_size": 15.9}}}, {"quantity": "the energy of the whole removal from this site, in eV", "methods_and_checks": ["A model of a step in thermal atomic layer etching. Materials and reagents are varied systematically, so this pair needn't be a known or workable etch. Each value is the energy of its equation's right side less the left, so a large positive one is a very unfavourable step. What isn't in square brackets is a gas. Each gas is the one written molecule, though some would condense or form dimers, as those of Al and Ga do strongly. Plane-wave PAW DFT, with no zero-point terms. Learned potentials proposed the structures, r²SCAN+rVV10 converged them, and any other method is a single point on those. RPBE has no dispersion term, so can put a state that dispersion binds, as it does a large adsorbed molecule, far too high. This sort missed our check against the temperatures at which chlorosilanes and TiCl₄ begin to etch fluoride powders, which tests only an order. Over 17 cases, the energy of an atom's whole removal from one flat face in r²SCAN+rVV10 put 28 of 38 like pairs (74%) in the measured order, where the mark was 75% and chance gives 50%. Those cases rest on seven slabs, and no other ligand or sort of surface was tested. With two or more ligands on the atom, one search alone can miss a far lower form. "], "members": [{"member": "1", "note": "[surface] + HCl → [vacancy] + InF₂Cl + HF.", "r²SCAN+rVV10": 4.21, "HSE06-D3(BJ)": 3.68, "rev-vdW-DF2": 3.22, "RPBE": 1.9, "ωB97M-V": 4.0}, {"member": "2", "note": "[surface] + 2 HCl → [vacancy] + InFCl₂ + 2 HF.", "r²SCAN+rVV10": 3.59, "HSE06-D3(BJ)": 2.98, "rev-vdW-DF2": 2.64, "RPBE": 1.34, "ωB97M-V": 3.36}, {"member": "3", "note": "[surface] + 3 HCl → [vacancy] + InCl₃ + 3 HF.", "r²SCAN+rVV10": 3.01, "HSE06-D3(BJ)": 2.31, "rev-vdW-DF2": 2.08, "RPBE": 0.81, "ωB97M-V": 2.75}], "agreement": {"margin": 0.03, "all methods but RPBE": {"on_each_member's_sign": {"agree": 3, "disagree": 0}, "on_each_pair's_order": {"agree": 3, "disagree": 0}}, "all methods": {"on_each_member's_sign": {"agree": 3, "disagree": 0}, "on_each_pair's_order": {"agree": 3, "disagree": 0}}, "HSE06-D3(BJ) against r²SCAN+rVV10": {"on_each_member's_sign": {"agree": 3, "disagree": 0}, "on_each_pair's_order": {"agree": 3, "disagree": 0}, "mean_difference": -0.613, "mean_absolute_difference_as_percent_of_the_mean_size": 17.0, "mean_absolute_difference_in_changes_between_members_as_percent_of_their_mean_size": 14.2}, "rev-vdW-DF2 against r²SCAN+rVV10": {"on_each_member's_sign": {"agree": 3, "disagree": 0}, "on_each_pair's_order": {"agree": 3, "disagree": 0}, "mean_difference": -0.957, "mean_absolute_difference_as_percent_of_the_mean_size": 26.5, "mean_absolute_difference_in_changes_between_members_as_percent_of_their_mean_size": 5.0}, "ωB97M-V against r²SCAN+rVV10": {"on_each_member's_sign": {"agree": 3, "disagree": 0}, "on_each_pair's_order": {"agree": 3, "disagree": 0}, "mean_difference": -0.233, "mean_absolute_difference_as_percent_of_the_mean_size": 6.5, "mean_absolute_difference_in_changes_between_members_as_percent_of_their_mean_size": 4.2}, "RPBE against r²SCAN+rVV10": {"on_each_member's_sign": {"agree": 3, "disagree": 0}, "on_each_pair's_order": {"agree": 3, "disagree": 0}, "mean_difference": -2.25, "mean_absolute_difference_as_percent_of_the_mean_size": 62.5, "mean_absolute_difference_in_changes_between_members_as_percent_of_their_mean_size": 9.2}}}, {"quantity": "the energy of the whole removal from the bulk crystal, in eV", "methods_and_checks": ["A model of a step in thermal atomic layer etching. Materials and reagents are varied systematically, so this pair needn't be a known or workable etch. Each value is the energy of its equation's right side less the left, so a large positive one is a very unfavourable step. What isn't in square brackets is a gas. Each gas is the one written molecule, though some would condense or form dimers, as those of Al and Ga do strongly. Plane-wave PAW DFT, with no zero-point terms. Learned potentials proposed the structures, r²SCAN+rVV10 converged them, and any other method is a single point on those. RPBE has no dispersion term, so can put a state that dispersion binds, as it does a large adsorbed molecule, far too high. This sort missed our check against the temperatures at which chlorosilanes and TiCl₄ begin to etch fluoride powders, which tests only an order. Over 17 cases, the energy of an atom's whole removal from one flat face in r²SCAN+rVV10 put 28 of 38 like pairs (74%) in the measured order, where the mark was 75% and chance gives 50%. Those cases rest on seven slabs, and no other ligand or sort of surface was tested. With two or more ligands on the atom, one search alone can miss a far lower form. "], "members": [{"member": "1", "note": "[In's share of the crystal] + HCl → InF₂Cl + HF.", "r²SCAN+rVV10": 3.02, "HSE06-D3(BJ)": 2.6, "rev-vdW-DF2": 2.31, "RPBE": 1.35, "ωB97M-V": 2.84}, {"member": "2", "note": "[In's share of the crystal] + 2 HCl → InFCl₂ + 2 HF.", "r²SCAN+rVV10": 2.4, "HSE06-D3(BJ)": 1.9, "rev-vdW-DF2": 1.73, "RPBE": 0.79, "ωB97M-V": 2.2}, {"member": "3", "note": "[In's share of the crystal] + 3 HCl → InCl₃ + 3 HF.", "r²SCAN+rVV10": 1.82, "HSE06-D3(BJ)": 1.23, "rev-vdW-DF2": 1.17, "RPBE": 0.26, "ωB97M-V": 1.59}], "agreement": {"margin": 0.03, "all methods but RPBE": {"on_each_member's_sign": {"agree": 3, "disagree": 0}, "on_each_pair's_order": {"agree": 3, "disagree": 0}}, "all methods": {"on_each_member's_sign": {"agree": 3, "disagree": 0}, "on_each_pair's_order": {"agree": 3, "disagree": 0}}, "HSE06-D3(BJ) against r²SCAN+rVV10": {"on_each_member's_sign": {"agree": 3, "disagree": 0}, "on_each_pair's_order": {"agree": 3, "disagree": 0}, "mean_difference": -0.503, "mean_absolute_difference_as_percent_of_the_mean_size": 20.9, "mean_absolute_difference_in_changes_between_members_as_percent_of_their_mean_size": 14.2}, "rev-vdW-DF2 against r²SCAN+rVV10": {"on_each_member's_sign": {"agree": 3, "disagree": 0}, "on_each_pair's_order": {"agree": 3, "disagree": 0}, "mean_difference": -0.677, "mean_absolute_difference_as_percent_of_the_mean_size": 28.0, "mean_absolute_difference_in_changes_between_members_as_percent_of_their_mean_size": 5.0}, "ωB97M-V against r²SCAN+rVV10": {"on_each_member's_sign": {"agree": 3, "disagree": 0}, "on_each_pair's_order": {"agree": 3, "disagree": 0}, "mean_difference": -0.203, "mean_absolute_difference_as_percent_of_the_mean_size": 8.4, "mean_absolute_difference_in_changes_between_members_as_percent_of_their_mean_size": 4.2}, "RPBE against r²SCAN+rVV10": {"on_each_member's_sign": {"agree": 3, "disagree": 0}, "on_each_pair's_order": {"agree": 3, "disagree": 0}, "mean_difference": -1.61, "mean_absolute_difference_as_percent_of_the_mean_size": 66.9, "mean_absolute_difference_in_changes_between_members_as_percent_of_their_mean_size": 9.2}}}, {"quantity": "the energy to take up the last ligand from another reagent, in eV", "methods_and_checks": ["A model of a step in thermal atomic layer etching. Materials and reagents are varied systematically, so this pair needn't be a known or workable etch. Each value is the energy of its equation's right side less the left, so a large positive one is a very unfavourable step. What isn't in square brackets is a gas. Each gas is the one written molecule, though some would condense or form dimers, as those of Al and Ga do strongly. Plane-wave PAW DFT, with no zero-point terms. Learned potentials proposed the structures, r²SCAN+rVV10 converged them, and any other method is a single point on those. RPBE has no dispersion term, so can put a state that dispersion binds, as it does a large adsorbed molecule, far too high. This sort missed our check against the temperatures at which chlorosilanes and TiCl₄ begin to etch fluoride powders, which tests only an order. Over 17 cases, the energy of an atom's whole removal from one flat face in r²SCAN+rVV10 put 28 of 38 like pairs (74%) in the measured order, where the mark was 75% and chance gives 50%. Those cases rest on seven slabs, and no other ligand or sort of surface was tested. With two or more ligands on the atom, one search alone can miss a far lower form. "], "members": [{"member": "1", "note": "[surface] + SiCl₄ → [In with 1 Cl] + SiFCl₃.", "r²SCAN+rVV10": -0.86, "HSE06-D3(BJ)": -0.88, "rev-vdW-DF2": -0.83, "RPBE": -0.68, "ωB97M-V": -0.85}, {"member": "2", "note": "[In with 1 Cl] + SiCl₄ → [In with 2 Cl] + SiFCl₃. By a learned potential, the surface with 2 Cl on its In atom and 2 F fewer is metastable by about 0.3 eV.", "r²SCAN+rVV10": -0.53, "HSE06-D3(BJ)": -0.52, "rev-vdW-DF2": -0.52, "RPBE": -0.28, "ωB97M-V": -0.52}, {"member": "3", "note": "[In with 2 Cl] + SiCl₄ → [In with 3 Cl] + SiFCl₃. With 3 Cl, 1 Cl lies under the surface, and no way there was calculated. So that state's energy isn't that of binding on top. By a learned potential, the surface with 3 Cl on its In atom and 3 F fewer is metastable by about 0.4 eV.", "r²SCAN+rVV10": -0.44, "HSE06-D3(BJ)": -0.47, "rev-vdW-DF2": -0.43, "RPBE": -0.2, "ωB97M-V": -0.48}], "agreement": {"margin": 0.03, "all methods but RPBE": {"on_each_member's_sign": {"agree": 3, "disagree": 0}, "on_each_pair's_order": {"agree": 3, "disagree": 0}}, "all methods": {"on_each_member's_sign": {"agree": 3, "disagree": 0}, "on_each_pair's_order": {"agree": 3, "disagree": 0}}, "HSE06-D3(BJ) against r²SCAN+rVV10": {"on_each_member's_sign": {"agree": 3, "disagree": 0}, "on_each_pair's_order": {"agree": 3, "disagree": 0}, "mean_difference": -0.0133, "mean_absolute_difference_as_percent_of_the_mean_size": 3.3, "mean_absolute_difference_in_changes_between_members_as_percent_of_their_mean_size": 9.5}, "rev-vdW-DF2 against r²SCAN+rVV10": {"on_each_member's_sign": {"agree": 3, "disagree": 0}, "on_each_pair's_order": {"agree": 3, "disagree": 0}, "mean_difference": 0.0167, "mean_absolute_difference_as_percent_of_the_mean_size": 2.7, "mean_absolute_difference_in_changes_between_members_as_percent_of_their_mean_size": 4.8}, "ωB97M-V against r²SCAN+rVV10": {"on_each_member's_sign": {"agree": 3, "disagree": 0}, "on_each_pair's_order": {"agree": 3, "disagree": 0}, "mean_difference": -0.00667, "mean_absolute_difference_as_percent_of_the_mean_size": 3.3, "mean_absolute_difference_in_changes_between_members_as_percent_of_their_mean_size": 11.9}, "RPBE against r²SCAN+rVV10": {"on_each_member's_sign": {"agree": 3, "disagree": 0}, "on_each_pair's_order": {"agree": 3, "disagree": 0}, "mean_difference": 0.223, "mean_absolute_difference_as_percent_of_the_mean_size": 36.6, "mean_absolute_difference_in_changes_between_members_as_percent_of_their_mean_size": 16.7}}}, {"quantity": "the energy of the whole removal from this site by that reagent, in eV", "methods_and_checks": ["A model of a step in thermal atomic layer etching. Materials and reagents are varied systematically, so this pair needn't be a known or workable etch. Each value is the energy of its equation's right side less the left, so a large positive one is a very unfavourable step. What isn't in square brackets is a gas. Each gas is the one written molecule, though some would condense or form dimers, as those of Al and Ga do strongly. Plane-wave PAW DFT, with no zero-point terms. Learned potentials proposed the structures, r²SCAN+rVV10 converged them, and any other method is a single point on those. RPBE has no dispersion term, so can put a state that dispersion binds, as it does a large adsorbed molecule, far too high. This sort missed our check against the temperatures at which chlorosilanes and TiCl₄ begin to etch fluoride powders, which tests only an order. Over 17 cases, the energy of an atom's whole removal from one flat face in r²SCAN+rVV10 put 28 of 38 like pairs (74%) in the measured order, where the mark was 75% and chance gives 50%. Those cases rest on seven slabs, and no other ligand or sort of surface was tested. With two or more ligands on the atom, one search alone can miss a far lower form. "], "members": [{"member": "1", "note": "[surface] + SiCl₄ → [vacancy] + InF₂Cl + SiFCl₃.", "r²SCAN+rVV10": 3.67, "HSE06-D3(BJ)": 3.25, "rev-vdW-DF2": 2.75, "RPBE": 1.43, "ωB97M-V": 3.48}, {"member": "2", "note": "[surface] + 2 SiCl₄ → [vacancy] + InFCl₂ + 2 SiFCl₃.", "r²SCAN+rVV10": 2.51, "HSE06-D3(BJ)": 2.12, "rev-vdW-DF2": 1.68, "RPBE": 0.41, "ωB97M-V": 2.32}, {"member": "3", "note": "[surface] + 3 SiCl₄ → [vacancy] + InCl₃ + 3 SiFCl₃.", "r²SCAN+rVV10": 1.38, "HSE06-D3(BJ)": 1.01, "rev-vdW-DF2": 0.65, "RPBE": -0.58, "ωB97M-V": 1.19}], "agreement": {"margin": 0.03, "all methods but RPBE": {"on_each_member's_sign": {"agree": 3, "disagree": 0}, "on_each_pair's_order": {"agree": 3, "disagree": 0}}, "all methods": {"on_each_member's_sign": {"agree": 2, "disagree": 1}, "on_each_pair's_order": {"agree": 3, "disagree": 0}}, "HSE06-D3(BJ) against r²SCAN+rVV10": {"on_each_member's_sign": {"agree": 3, "disagree": 0}, "on_each_pair's_order": {"agree": 3, "disagree": 0}, "mean_difference": -0.393, "mean_absolute_difference_as_percent_of_the_mean_size": 15.6, "mean_absolute_difference_in_changes_between_members_as_percent_of_their_mean_size": 2.2}, "rev-vdW-DF2 against r²SCAN+rVV10": {"on_each_member's_sign": {"agree": 3, "disagree": 0}, "on_each_pair's_order": {"agree": 3, "disagree": 0}, "mean_difference": -0.827, "mean_absolute_difference_as_percent_of_the_mean_size": 32.8, "mean_absolute_difference_in_changes_between_members_as_percent_of_their_mean_size": 8.3}, "ωB97M-V against r²SCAN+rVV10": {"on_each_member's_sign": {"agree": 3, "disagree": 0}, "on_each_pair's_order": {"agree": 3, "disagree": 0}, "mean_difference": -0.19, "mean_absolute_difference_as_percent_of_the_mean_size": 7.5, "mean_absolute_difference_in_changes_between_members_as_percent_of_their_mean_size": 0.0}, "RPBE against r²SCAN+rVV10": {"on_each_member's_sign": {"agree": 2, "disagree": 1}, "on_each_pair's_order": {"agree": 3, "disagree": 0}, "mean_difference": -2.1, "mean_absolute_difference_as_percent_of_the_mean_size": 83.3, "mean_absolute_difference_in_changes_between_members_as_percent_of_their_mean_size": 12.2}}}]}